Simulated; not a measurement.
{"formula": "RbLuTe2", "space_group": "P6_3/mmc", "property": "effective masses", "method": {"name": "r²SCAN+rVV10 without spin–orbit coupling or phonons, as the bare bands' conductivity masses, averaged over each edge's carriers at 300 K", "program": "The DFT code and BoltzTraP2 26.3.1", "known_error": "In our tests against HSE06 with spin–orbit coupling, r²SCAN's mean masses were 8% off for the electrons of 12 semiconductors and 13% off for the holes of nine, which were mostly too light."}, "notes": ["A carrier's mass is the harmonic mean over directions.", "The distance to the next band is the least at one k-point, among the states within 0.1 eV of the edge.", "Spin–orbit coupling on its heavy atoms can change the masses markedly.", "Spin–orbit coupling splits a degenerate valence top, and can make the holes' density-of-states mass lighter.", "The remaining notes are on the crystal's structure and ground state.", "The gap in r²SCAN+rVV10 is typically 20 to 30% too narrow, by our tests.", "With spin–orbit coupling a gap in r²SCAN+rVV10 is usually too narrow, so it needn't be nearer the real one than the gap without."], "values": {"electron_mass_mₑ": 0.47, "electron_masses_by_direction_mₑ": {"in the ab plane": 0.41, "along c": 0.66}, "electron_density_of_states_mass_mₑ": 1.3, "effective_density_of_conduction_states_at_300_K_per_cm3": 3.6e+19, "conduction_bottom_at": "M", "distance_to_the_next_conduction_band_eV": 0.17, "hole_mass_mₑ": 0.58, "hole_masses_by_direction_mₑ": {"in the ab plane": 0.39, "along c": 38}, "hole_density_of_states_mass_mₑ": 1.8, "effective_density_of_valence_states_at_300_K_per_cm3": 6.2e+19, "valence_top_at": "Γ", "distance_to_the_next_valence_band_eV": 0.0}, "structure": {"cell": {"a": 4.402, "c": 16.896}, "sites": [["Rb", "2c", "1/3", "2/3", 0.25], ["Lu", "2a", 0, 0, 0], ["Te", "4f", "1/3", "2/3", 0.599]], "relaxed_in": "r²SCAN+rVV10", "starting_structure": "a calculated one from the Alexandria database"}, "ground_state": {"method": "r²SCAN+rVV10", "program": "dft", "energy_above_hull_meV_per_atom": 0, "magnetic_order": "none"}, "notes_on_the_results": {"notes": ["Two bands meet at the valence top, to within 5 meV."]}, "run_times": {"this_property": ["r²SCAN+rVV10 single point with band energies (8 atoms, 50 k-points, bands at 28 k-points): 19 s on 4 vCPUs (Intel Xeon).", "r²SCAN+rVV10 single point with band energies, 5 runs (8 atoms, 50 k-points): from 9 s (bands at 182 k-points) to 22 s (bands at 320 k-points) on 16 vCPUs (Intel Xeon), summing to 72 s.", "BoltzTraP2, band interpolation and Boltzmann transport (8 atoms, 7 bands, 388 irreducible k-points): 20 s on 4 vCPUs (Intel Xeon).", "Together these used 22 vCPU-minutes."]}}